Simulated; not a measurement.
{"series": "Responses to fields and strains: ZrO2 with 2n La on cation sites and n anion vacancies, in a cell of 32 formula units, as a (111) film at 0% strain", "what_changes": "the number n", "about": "These values are gathered from the members' own records, and the series may have further members that aren't given here. A pair of members is compared in the methods that have both. The methods disagree on it if two put it in opposite orders, each by more than any stated margin, and it's otherwise too close to tell if one is within that margin. Signs are counted likewise. A percentage is null where the mean size is within the margin. Agreement between methods doesn't show that they're right.", "quantities": [{"quantity": "the polar phase's static permittivity normal to the film", "methods_and_checks": ["DFT, for one domain at 0 K, from structures that the learned potential PET-MAD proposed. Each functional has its own relaxations. Against measurements, the static permittivity of stress-free cells in r²SCAN+rVV10 had errors of −31 to +145% (8 values) in HfO2 and its alloys and −11 to +27% (6 values) in ZrO2 and its alloys."], "members": [{"member": "n = 0 (Zr32O64)", "r²SCAN+rVV10": 25.1, "r²SCAN": 25.9, "PBEsol": 26.4, "LDA": 24.6}, {"member": "n = 1 (Zr30La2O63)", "r²SCAN+rVV10": 26.5, "r²SCAN": 27.4, "PBEsol": 27.8, "LDA": 26.1}, {"member": "n = 2 (Zr28La4O62)", "note": "In every method the polar cell lies 40 to 41% of the way from the pure phase to the tetragonal phase, so its piezoelectric constants can be far from an undistorted one's.", "r²SCAN+rVV10": 26.8, "r²SCAN": 27.9, "PBEsol": 28.3}], "agreement": {"margin": 0.3, "all methods": {"on_each_member's_sign": {"agree": 3, "disagree": 0}, "on_each_pair's_order": {"agree": 2, "disagree": 0, "too_close_to_tell": 1}}, "r²SCAN against r²SCAN+rVV10": {"on_each_member's_sign": {"agree": 3, "disagree": 0}, "on_each_pair's_order": {"agree": 2, "disagree": 0, "too_close_to_tell": 1}, "mean_difference": 0.933, "mean_absolute_difference_as_percent_of_the_mean_size": 3.6, "mean_absolute_difference_in_changes_between_members_as_percent_of_their_mean_size": 17.6}, "PBEsol against r²SCAN+rVV10": {"on_each_member's_sign": {"agree": 3, "disagree": 0}, "on_each_pair's_order": {"agree": 2, "disagree": 0, "too_close_to_tell": 1}, "mean_difference": 1.37, "mean_absolute_difference_as_percent_of_the_mean_size": 5.2, "mean_absolute_difference_in_changes_between_members_as_percent_of_their_mean_size": 11.8}, "LDA against r²SCAN+rVV10": {"on_each_member's_sign": {"agree": 2, "disagree": 0}, "on_each_pair's_order": {"agree": 1, "disagree": 0}, "mean_difference": -0.45, "mean_absolute_difference_as_percent_of_the_mean_size": 1.7, "mean_absolute_difference_in_changes_between_members_as_percent_of_their_mean_size": 7.1}}}, {"quantity": "the polar phase's e33, in C/m²", "methods_and_checks": ["DFT, for one domain at 0 K, from structures that the learned potential PET-MAD proposed. Each functional has its own relaxations. Signs are for an axis along the polarisation, as counted from the fluorite structure. This quantity wasn't checked against measurements in HfO2 or ZrO2."], "members": [{"member": "n = 0 (Zr32O64)", "r²SCAN+rVV10": -1.67, "r²SCAN": -1.49, "PBEsol": -1.57, "LDA": -1.78}, {"member": "n = 1 (Zr30La2O63)", "r²SCAN+rVV10": -1.62, "r²SCAN": -1.43, "PBEsol": -1.52, "LDA": -1.77}, {"member": "n = 2 (Zr28La4O62)", "note": "In every method the polar cell lies 40 to 41% of the way from the pure phase to the tetragonal phase, so its piezoelectric constants can be far from an undistorted one's.", "r²SCAN": -0.45, "PBEsol": -0.25}]}, {"quantity": "the polar phase's d33 with its plane clamped, in pm/V", "methods_and_checks": ["DFT, for one domain at 0 K, from structures that the learned potential PET-MAD proposed. Each functional has its own relaxations. Signs are for an axis along the polarisation, as counted from the fluorite structure. This quantity wasn't checked against measurements in HfO2 or ZrO2."], "members": [{"member": "n = 0 (Zr32O64)", "r²SCAN+rVV10": -2.36, "r²SCAN": -2.54, "PBEsol": -2.19, "LDA": -1.89}, {"member": "n = 1 (Zr30La2O63)", "r²SCAN+rVV10": -3.62, "r²SCAN": -3.88, "PBEsol": -3.18, "LDA": -2.59}, {"member": "n = 2 (Zr28La4O62)", "note": "In every method the polar cell lies 40 to 41% of the way from the pure phase to the tetragonal phase, so its piezoelectric constants can be far from an undistorted one's.", "r²SCAN": -0.25, "PBEsol": 0.26}]}, {"quantity": "the tetragonal phase's static permittivity normal to the film, with its fourfold axis at about 55° to the film's normal", "methods_and_checks": ["DFT, for one domain at 0 K, from structures that the learned potential PET-MAD proposed. Each functional has its own relaxations. Against measurements, the static permittivity of stress-free cells in r²SCAN+rVV10 had errors of −31 to +145% (8 values) in HfO2 and its alloys and −11 to +27% (6 values) in ZrO2 and its alloys."], "members": [{"member": "n = 0 (Zr32O64)", "r²SCAN+rVV10": 50.9, "r²SCAN": 59.2, "PBEsol": 53.3, "LDA": 40.9}, {"member": "n = 1 (Zr30La2O63)", "r²SCAN+rVV10": 49.0, "r²SCAN": 48.7, "PBEsol": 47.2, "LDA": 49.3}, {"member": "n = 2 (Zr28La4O62)", "note": "In r²SCAN+rVV10, r²SCAN and PBEsol the tetragonal cell has distorted with the cell's own period, and only 67 to 76% of the Hf and Zr that could have eight bonds keep them. That can halve its permittivity.", "r²SCAN+rVV10": 35.7, "r²SCAN": 38.9, "PBEsol": 37.3, "LDA": 31.7}], "agreement": {"margin": 0.5, "all methods": {"on_each_member's_sign": {"agree": 3, "disagree": 0}, "on_each_pair's_order": {"agree": 2, "disagree": 1}}, "r²SCAN against r²SCAN+rVV10": {"on_each_member's_sign": {"agree": 3, "disagree": 0}, "on_each_pair's_order": {"agree": 3, "disagree": 0}, "mean_difference": 3.73, "mean_absolute_difference_as_percent_of_the_mean_size": 8.7, "mean_absolute_difference_in_changes_between_members_as_percent_of_their_mean_size": 56.6}, "PBEsol against r²SCAN+rVV10": {"on_each_member's_sign": {"agree": 3, "disagree": 0}, "on_each_pair's_order": {"agree": 3, "disagree": 0}, "mean_difference": 0.733, "mean_absolute_difference_as_percent_of_the_mean_size": 4.3, "mean_absolute_difference_in_changes_between_members_as_percent_of_their_mean_size": 27.6}, "LDA against r²SCAN+rVV10": {"on_each_member's_sign": {"agree": 3, "disagree": 0}, "on_each_pair's_order": {"agree": 2, "disagree": 1}, "mean_difference": -4.57, "mean_absolute_difference_as_percent_of_the_mean_size": 10.5, "mean_absolute_difference_in_changes_between_members_as_percent_of_their_mean_size": 67.8}}}]}